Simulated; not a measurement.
{"formula": "CaPd2P2", "space_group": "I4/mmm", "property": "surface energy and work function", "of": {"face": "(0 0 1)", "terminations": ["P, with Ca at 1.08 Å beneath it as cut", "2 Pd, with P at 1.34 Å beneath it as cut"]}, "method": {"name": "r²SCAN on a slab", "program": "dft", "known_error": "In our r²SCAN tests, work functions were 0.2 eV too low on average and up to 0.7 (37 faces of 16 crystals), and five elements' mean surface energies within 21% of measurement; compounds' are untested."}, "notes": ["The surface stress is rough: in our test on one face of a metal, it went from 0.8 to 1.9 N/m with the mesh and the thickness.", "The cut breaks 23.3 Ca–Pd (3.19 Å) and 23.3 Pd–P (2.47 Å) bonds per nm², for the two new faces together.", "The slab's two sides differ, so its energy and stress are their means, and any pair of numbers is in the order of the terminations.", "The slab is bare and stoichiometric. A learned potential (PET-OMat) chose its cut and starting positions, from which r²SCAN relaxed it, with its middle held. A reconstruction may have been missed, and no other thickness was tried."], "caution": "The crystal's structure or ground state is in some doubt; see the notes after the results.", "structure": {"cell": {"a": 4.143, "c": 9.705}, "sites": [["Ca", "2a", 0, 0, 0], ["Pd", "4d", 0, 0.5, 0.25], ["P", "4e", 0, 0, 0.3884]], "relaxed_in": "r²SCAN", "starting_structure": "a calculated one from the Materials Project", "slab": {"atoms": 15, "thickness_A": 14.6, "surface_cell": {"a": 4.14, "b": 4.14, "gamma": 90.0}}}, "values": {"mean_surface_energy_J_per_m2": 0.99, "work_function_eV": [4.37, 4.25], "mean_tensile_surface_stress_averaged_over_directions_N_per_m": 1.4, "outer_atoms_move_out_from_slab_middle_A": [{"P": -0.07}, {"Pd": -0.23}]}, "ground_state": {"method": "r²SCAN", "program": "dft", "energy_above_hull_meV_per_atom": 0, "magnetic_order": "none"}, "notes_on_the_results": {"notes": ["Another cut of this face gives 1.02 J/m², as the mean of its two sides.", "The remaining notes are on the crystal's structure and ground state.", "Learned potentials relaxed some other structures of this formula and put them higher, and DFT didn't calculate them, so one may still be lower."]}, "run_times": {"this_property": ["The learned potential PET-OMat, first guess at the structure, which DFT may not use (5 atoms): 11 s on 4 vCPUs (AMD EPYC).", "The learned potential PET-OMat, screening and relaxations of candidate slabs, 3 runs (at most 112 atoms): from 32 s (1 face) to 2.1 min (12 faces) on 16 vCPUs (AMD EPYC), summing to 3.2 min.", "r²SCAN relaxation in a fixed cell, 5 runs (cell with vacuum): from 13 s (15 atoms, 81 k-points, 5 steps) to 62 s (40 atoms, 35 k-points, 5 steps) on 16 vCPUs (AMD EPYC), summing to 3.3 min.", "r²SCAN single point, 6 runs: from 21 s (10 atoms, 1,400 k-points) to 69 s (40 atoms, 70 k-points, cell with vacuum) on 16 vCPUs (AMD EPYC), summing to 4.3 min.", "r²SCAN single point, 4 runs: from 15 s (5 atoms, 14×14×14 k-mesh) to 57 s (5 atoms, 2,600 k-points) on 4 vCPUs (AMD EPYC), summing to 2.5 min.", "Together these used 3.1 vCPU-hours.", "These runs were for 5 cuts of its faces together."]}}